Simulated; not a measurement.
{"formula": "CsRbTcO4", "space_group": "P2_1/m", "property": "relaxed structure and formation energy", "method": {"name": "r²SCAN", "program": "dft", "known_error": "On oxides and halides in our tests, it missed measured formation enthalpies by 0.07 eV per atom and volumes by 1% on average. Its competing phases and elements may have used any of our builds. Put on one zero, their energies agreed within 0.13 meV per atom in nine of ten, but about one magnetic run in fifty ended in another state."}, "notes": ["A learned potential took the relaxation's first steps, and DFT finished it. No distortion of lower symmetry was looked for, except any that an order of spins or orbitals brings, so the crystal may be unstable against one.", "The hull is built from a list of measured and predicted phases of these elements, in the same method. Most of those were relaxed by a learned potential and then loosely by DFT, which in a few left the potential's cell as it was.", "In our tests the cohesive energies of 22 transition metals missed by 0.4 eV per atom on average, and a compound carries its elements' errors in proportion.", "The density takes Tc's mass number as 98.", "A label such as O1 counts that element's sites, in the structure's order.", "The formation energy is relative to bcc Cs, bcc Rb, hcp Tc and O₂ molecules.", "Our list of phases has no other structure of this formula, so none was compared.", "Technetium has no stable isotope, so this crystal is radioactive.", "Its gap is called direct or indirect in the zone of the magnetic cell, which is twice as large as the crystal's primitive cell and folds its bands.", "r²SCAN can choose the wrong magnetic order, or give one to a crystal that really has none."], "caution": "Some of these results are doubtful; see the notes after them.", "values": {"formation_energy_eV_per_atom": -1.827, "energy_above_hull_meV_per_atom": 25, "cohesive_energy_eV_per_atom": 4.55, "band_gap_eV": 0.43, "gap_is_direct": false, "least_direct_gap_eV": 0.44, "density_g_per_cm3": 4.25, "volume_Å3_per_atom": 21.23, "magnetic_order": "antiferromagnetic", "kind_of_order_is_decided_in_this_method": false, "net_moment_μB_per_formula_unit": 0.0, "dimensions_of_bonding": 3, "is_polar": false, "nearest_neighbours_Å": {"Tc–O": 1.76, "Rb–O": 2.84, "Cs–O": 3.13}, "neighbours": {"Cs": "10 O (8 at 3.13 to 3.28 and 2 at 3.78 Å)", "Rb": "9 O at 2.84 to 3.48 Å", "Tc": "4 O (1 at 1.76, 2 at 1.77 and 1 at 1.79 Å) [TcO₄ tetrahedron, angles 105 to 116°]", "O1": "1 Tc at 1.79 Å, 4 Rb (1 at 2.89, 1 at 3.00 and 2 at 3.23 Å) and 1 Cs at 3.16 Å", "O2": "1 Tc at 1.76 Å, 1 Rb at 2.84 Å and 3 Cs (1 at 3.13 and 2 at 3.28 Å)", "O3": "1 Tc at 1.77 Å, 2 Rb at 2.91 and 3.48 Å and 3 Cs (1 at 3.19, 1 at 3.26 and 1 at 3.78 Å)"}, "shortest_distances_of_other_pairs_Å": {"Rb–Tc": 3.55, "Cs–Tc": 3.86, "Cs–Cs": 3.89, "Rb–Rb": 3.93}, "lowest_mixture_of_other_formulas": [{"formula": "Cs2TcO4", "space_group": "Pnma", "share_of_atoms": 0.5, "formation_energy_eV_per_atom": -1.865, "structure_is_by_analogy": true}, {"formula": "Rb2TcO4", "space_group": "P2_1/c", "share_of_atoms": 0.5, "formation_energy_eV_per_atom": -1.841, "structure_is_by_analogy": true}], "energy_above_that_mixture_meV_per_atom": 25}, "structure": {"cell": {"a": 5.878, "b": 6.316, "c": 8.353, "beta": 106.58}, "sites": [["Cs", "2e", 0.1492, 0.25, 0.1218], ["Rb", "2e", 0.7971, 0.25, 0.4876], ["Tc", "2e", 0.3962, 0.25, 0.7398], ["O", "2e", 0.318, 0.25, 0.516], ["O", "2e", 0.7082, 0.25, 0.8043], ["O", "4f", 0.2594, 0.0268, 0.7999]], "relaxed_in": "r²SCAN", "before_relaxation": {"source": "a calculated one from the Alexandria database", "space_group": "P2_1/m", "cell": {"a": 5.891, "b": 6.493, "c": 8.603, "beta": 105.02}, "sites": [["Cs", "2e", 0.1506, 0.25, 0.1182], ["Rb", "2e", 0.787, 0.25, 0.4784], ["Tc", "2e", 0.3938, 0.25, 0.7359], ["O", "2e", 0.3049, 0.25, 0.5171], ["O", "2e", 0.7087, 0.25, 0.7974], ["O", "4f", 0.2739, 0.0227, 0.8012]]}}, "notes_on_the_results": {"notes": ["The magnetic order is undecided, since the lowest states are too close to rank with confidence.", "The gap depends on the order: in r²SCAN and on the same k-points, another state, with a net moment of 1.0 μB per formula unit, has a gap that is 0.14 eV narrower.", "Without a U, the gap in r²SCAN of a compound with moments on an open d shell can be several times too narrow."]}, "run_times": {"relaxation_and_ground_state": ["The learned potential PET-MAD, first guess at the structure, which DFT may not use (14 atoms): 15 s on 4 vCPUs (AMD EPYC).", "r²SCAN single point, 2 runs (14 atoms): 24 s (72 k-points, light settings) and 32 s (30 k-points, spin-polarised) on 4 vCPUs (Intel Xeon).", "r²SCAN single point, 16 runs (spin-polarised): from 4 s (14 atoms, 72 k-points, light settings) to 40 s (28 atoms, 75 k-points) on 16 vCPUs, summing to 4.5 min.", "r²SCAN relaxation (14 atoms, 144 k-points, spin-polarised, 7 steps): 32 s on 16 vCPUs (Intel Xeon).", "r²SCAN single point with band energies, 2 runs (28 atoms, 75 k-points, spin-polarised): 22 s (bands at 52 k-points) and 98 s (bands at 148 k-points) on 16 vCPUs.", "Together these used 1.9 vCPU-hours."]}}